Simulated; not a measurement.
{"formula": "BaBeSiO4", "space_group": "Cm", "property": "Raman spectrum", "method": {"name": "harmonic modes at Γ, from force constants, Born charges and Raman tensors by perturbation theory in r²SCAN, with Placzek's formula for a powder's areas at 532 nm and 300 K, off resonance", "program": "The DFT code, with our own scripts for the modes, their symmetries and their areas", "known_error": "In our tests on 40 insulators, half of 110 measured Raman lines were met within 1.4%, and nine in ten within 7%; the line of largest area was the one that is measured strongest in 8 of 10 crystals (whose spectra we took from memory), and no efficiency was set against a measured one."}, "notes": ["Strongest means of largest area. Widths aren't calculated, and a narrow line may stand taller.", "Only a few kinds of bond are examined in naming a mode's motion, so it may also stretch others.", "Stability away from Γ wasn't calculated.", "The remaining notes are on the crystal's structure and ground state.", "A real form can lie above another if it is made at high pressure or temperature. DFT can also misrank two forms, as r²SCAN puts rutile above anatase, and hcp Co above bcc.", "The gap in r²SCAN is typically 20 to 30% too narrow, by our tests."], "caution": "Some of these results are doubtful; see the notes after them.", "values": {"lines_allowed_by_symmetry": 18, "strongest_line_cm-1": 977, "strongest_line_percent_of_area": 17, "strongest_line_efficiency_1e-9_per_cm_per_sr": 14, "total_efficiency_1e-9_per_cm_per_sr": 82, "lines": [{"frequency_cm-1": 60, "symmetry": "A″", "area_percent_of_strongest": 49, "kinetic_energy_and_motion": "O 96%"}, {"frequency_cm-1": 86, "symmetry": "A″", "area_percent_of_strongest": 42, "kinetic_energy_and_motion": "O 84%"}, {"frequency_cm-1": 127, "symmetry": "A′", "area_percent_of_strongest": 73, "kinetic_energy_and_motion": "Ba 42%, O 40%"}, {"frequency_cm-1": 150, "symmetry": "A′", "area_percent_of_strongest": 45, "kinetic_energy_and_motion": "Ba 41%, O 41%"}, {"frequency_cm-1": 169, "symmetry": "A″", "area_percent_of_strongest": 21, "kinetic_energy_and_motion": "O 61%, Ba 27%"}, {"frequency_cm-1": 279, "symmetry": "A′", "area_percent_of_strongest": 66, "kinetic_energy_and_motion": "O 97%"}, {"frequency_cm-1": 395, "symmetry": "A″", "area_percent_of_strongest": 75, "kinetic_energy_and_motion": "O 100%"}, {"frequency_cm-1": 412, "symmetry": "A′", "area_percent_of_strongest": 64, "kinetic_energy_and_motion": "O 97%"}, {"frequency_cm-1": 493, "symmetry": "A″", "area_percent_of_strongest": 9, "kinetic_energy_and_motion": "O 65%, Si 27%"}, {"frequency_cm-1": 511, "symmetry": "A′", "area_percent_of_strongest": 7, "kinetic_energy_and_motion": "O 64%, Si 27%"}, {"frequency_cm-1": 515, "symmetry": "A′", "area_percent_of_strongest": 6, "kinetic_energy_and_motion": "O 65%, Si 27%"}, {"frequency_cm-1": 731, "symmetry": "A′", "area_percent_of_strongest": 6, "kinetic_energy_and_motion": "Be 81%; stretches Be–O"}, {"frequency_cm-1": 735, "symmetry": "A″", "area_percent_of_strongest": 10, "kinetic_energy_and_motion": "Be 83%; stretches Be–O"}, {"frequency_cm-1": 738, "symmetry": "A′", "area_percent_of_strongest": 6, "kinetic_energy_and_motion": "Be 82%; stretches Be–O"}, {"frequency_cm-1": 939, "symmetry": "A″", "area_percent_of_strongest": 5, "kinetic_energy_and_motion": "O 66%, Si 33%; stretches Si–O"}, {"frequency_cm-1": 940, "symmetry": "A′", "area_percent_of_strongest": 10, "kinetic_energy_and_motion": "O 69%, Si 30%; stretches Si–O"}, {"frequency_cm-1": 947, "symmetry": "A′", "area_percent_of_strongest": 12, "kinetic_energy_and_motion": "O 67%, Si 32%; stretches Si–O"}, {"frequency_cm-1": 977, "symmetry": "A′", "area_percent_of_strongest": 100, "kinetic_energy_and_motion": "O 95%; stretches Si–O"}], "optical_modes_by_where_symmetry_allows_them": {"Raman and infrared": "11A′ + 7A″"}, "mean_electronic_permittivity": 2.82}, "structure": {"cell": {"a": 8.804, "b": 5.241, "c": 5.024, "beta": 124.39}, "sites": [["Ba", "2a", 0, 0, 0], ["Be", "2a", 0.2711, 0, 0.7694], ["Si", "2a", 0.5198, 0, 0.5183], ["O", "2a", 0.3432, 0, 0.1457], ["O", "2a", 0.452, 0, 0.7595], ["O", "4b", 0.1458, 0.2491, 0.5878]], "relaxed_in": "r²SCAN", "starting_structure": "a calculated one from the Materials Project"}, "ground_state": {"method": "r²SCAN", "program": "dft", "energy_above_hull_meV_per_atom": 8, "magnetic_order": "none"}, "notes_on_the_results": {"notes": ["The line at 395 cm⁻¹ is 75% as strong as the strongest, so the calculation's error could make them change places.", "In the vibration at 977 cm⁻¹, with the largest move of an atom taken as 0.1 Å, the first-order changes of length include +0.03 to +0.10 Å for Be–O (1.62 Å long), −0.11 to −0.02 Å for Si–O (1.62 to 1.63 Å long) and +0.01 to +0.02 Å for Ba–O (2.68 to 2.91 Å long, and changing most at 2.79).", "For the three strongest lines, the sites with at least 15% of the kinetic energy are: O3 (78%) in the A′ line at 977 cm⁻¹; O3 (55%), O2 (25%) and O1 (20%) in the A″ line at 395 cm⁻¹; Ba (42%) and O3 (24%) in the A′ line at 127 cm⁻¹. An element's sites are numbered in the structure's order.", "Polar modes are given at their transverse frequencies, with only the Raman area that is scattered within about 15 cm⁻¹ of those. Their longitudinal and oblique waves scatter at other frequencies, up to 1063 cm⁻¹, and are left out of the lines, the total and the shares.", "The remaining notes are on the crystal's structure and ground state.", "The crystal lies 8 meV per atom above another structure of this formula, one from our own calculations in space group P6_3."]}, "run_times": {"this_property": ["r²SCAN DFPT Γ-point phonons, permittivity and Born charges with their ground state (7 atoms, 105 k-points, further k-points of its own for the field's response): 11 s on 16 vCPUs (AMD EPYC).", "r²SCAN DFPT Raman tensors and χ⁽²⁾ with their ground state (7 atoms, 3×3×3 k-mesh, 80-point k-mesh for the density and further k-points of its own for the field's response): 20 s on 16 vCPUs (Intel Xeon).", "Together these used 8.3 vCPU-minutes."]}}